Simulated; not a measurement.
{"formula": "AuZnAl4", "space_group": "P4/mmm", "property": "electric field gradients and quadrupole couplings", "method": {"name": "r²SCAN", "program": "dft", "known_error": "In our tests on 74 crystals, 83 quadrupole couplings of various elements lay typically 10% from the measured ones, and within 25% four times in five, though small ones can be far off."}, "notes": ["Spin–orbit coupling is left out, which can move the gradients at and beside Au. In our tests it moved some heavy elements' by next to nothing, and Bi's in Bi₂Se₃ by over half."], "caution": "Some of these results are doubtful; see the notes after them.", "values": {"sites": null}, "structure": {"cell": {"a": 4.222, "c": 5.94}, "sites": [["Au", "1a", 0, 0, 0], ["Zn", "1d", 0.5, 0.5, 0.5], ["Al", "4i", 0, 0.5, 0.2529]], "relaxed_in": "r²SCAN", "starting_structure": "a guess, made by putting other elements into another crystal's structure, and relaxing or resizing it with learned potentials"}, "ground_state": {"method": "r²SCAN", "program": "dft", "energy_above_hull_meV_per_atom": 3, "magnetic_order": "none"}, "notes_on_the_results": {"notes": ["The gradients are for atoms at rest. Vzz is the tensor's principal value of largest size, in 10²¹ V/m², and η its asymmetry. C_Q is the size of eQVzz/h, for ¹⁹⁷Au, which has spin 3/2 and Q = +547 mb (Stone, IAEA, INDC(NDS)-0833, 2021). None is given as a value, since a gradient at Au didn't settle.", "The gradient at Au didn't settle, since its Vzz of about +1.83 changes by 0.74 on a coarser mesh of k-points.", "Vzz at other sites: Zn −0.71, Al +0.69.", "At another element's site that isn't called unsure, a coarser mesh of k-points may change the gradient by up to a quarter, or by 0.04 × 10²¹ V/m² where it is small."]}, "run_times": {"this_property": ["r²SCAN single point with electric field gradients (6 atoms, 3,600 k-points, 800 eV cutoff): 19 s on 16 vCPUs (AMD EPYC).", "r²SCAN single point with electric field gradients (6 atoms, 1,694 k-points, 800 eV cutoff): 36 s on 4 vCPUs (AMD EPYC).", "Together these used 7.5 vCPU-minutes."]}}